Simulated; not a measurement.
{"formula": "Na2RhO2F", "space_group": "P-3m1", "property": "refractive index and optical absorption", "method": {"name": "r²SCAN by independent particles, moved to HSE06's gap, without excitons, local fields, phonons or spin–orbit coupling", "program": "dft", "known_error": "In our tests on 54 crystals with direct gaps over 1.2 eV, it missed the refractive index measured below the gap by 3% on average, while Abbe numbers were about a quarter too high, and absorption near the edge was often only half the measured."}, "notes": ["If this gap lies between the filled and the empty d levels of Rh, excitations within that shell can absorb light far below it.", "The onsets share the error of HSE06's gap. In our tests on 13 compounds of Ru, Rh or Os without moments, to which it gave under 2.3 eV, HSE06's gap was always wider than the measured one, by 0.35 eV on average.", "Coordinates of k are in the reciprocal axes of the conventional cell.", "The remaining notes are on the crystal's structure and ground state.", "In our tests on compounds of Rh, Ir, Pd, Pt or Au with oxygen or a halogen, the gap in r²SCAN was typically 30 to 50% narrower than HSE06's, which may itself be too wide."], "structure": {"cell": {"a": 3.137, "c": 15.595}, "sites": [["Na", "1a", 0, 0, 0], ["Na", "1b", 0, 0, 0.5], ["Na", "2d", "1/3", "2/3", 0.1745], ["Rh", "2d", "1/3", "2/3", 0.6627], ["O", "2c", 0, 0, 0.2722], ["O", "2d", "1/3", "2/3", 0.4023], ["F", "2d", "1/3", "2/3", 0.9128]], "relaxed_in": "r²SCAN", "starting_structure": "a calculated one, made by putting other elements into a structure from the Materials Project or the Crystallography Open Database and relaxing it with the learned potential PET-OMat"}, "values": {"refractive_index_at_long_wavelengths": 2.01, "electronic_permittivity": 4.04, "refractive_index_at_589_nm": 2.09, "refractive_index_at_589_nm_by_polarisation": {"across c": 2.19, "along c": 1.87}, "birefringence_at_long_wavelengths": 0.269, "birefringence_at_589_nm": 0.32, "abbe_number": 16, "onset_of_direct_absorption_at_1_per_μm_eV": 3.49, "onset_above_band_gap_eV": 0.16, "onset_of_direct_absorption_at_10_per_μm_eV": 3.87, "direct_absorption_at_589_nm_per_μm": 0, "efficiency_of_an_ideal_solar_cell_0.5_μm_thick_by_direct_absorption_percent": 1.2}, "ground_state": {"method": "r²SCAN", "program": "dft", "energy_above_hull_meV_per_atom": 4, "magnetic_order": "none"}, "notes_on_the_results": {"notes": ["Every transition is moved up by 1.51 eV, which makes the least direct gap 3.49 eV, as in HSE06. The band gap in HSE06 is 3.34 eV, and without phonons nothing is absorbed between the two.", "The transition across r²SCAN's least direct gap, at a point near k = (0, 0.25, 0.3), is weak: its Kane energy 2|p|²/m is 0.13 eV, as a mean over polarisations (0.14 across c and 0.11 along c). The first transition at that point whose mean Kane energy is 1 eV or more lies 1.69 eV higher.", "Up to 10 eV, the mean ε₂, smoothed by 0.1 eV, has peaks of 3.6 at 4.5 eV, 4.9 at 6.3 eV, 6.8 at 7.4 eV and 7.0 at 8.2 eV.", "The remaining notes are on the crystal's structure and ground state.", "The crystal's relaxation began in space group C2/m with 12 atoms in the primitive cell, and ended within 0.03 Å of the higher symmetry of space group P-3m1."]}, "run_times": {"this_property": ["HSE06 single point with band energies (12 atoms, 60 k-points, bands at 11 k-points): 49 s on 16 vCPUs (Intel Xeon).", "r²SCAN single point with independent-particle optics (12 atoms, 120 k-points, 60-point k-mesh for the optics, 96 bands, k·p interpolation between the k-points): 49 s on 4 vCPUs (Intel Xeon).", "r²SCAN single point with independent-particle optics (12 atoms, 120 k-points, 1 k-point for the optics, 27 empty bands): 18 s on 4 vCPUs (Intel Xeon).", "Together these used 18 vCPU-minutes."]}}